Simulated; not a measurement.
{"formula": "V2Ir3Al", "space_group": "P4/mmm", "property": "Bader charges", "method": {"name": "r²SCAN, with Bader's analysis of the density", "program": "our DFT code", "known_error": "In our tests on over 100 crystals, our DFT code's and VASP's mean charges of an element differed by 0.01 e in the median, and by about 0.3 e at most, in perchlorates, where our DFT code's match a calculation with all the electrons."}, "notes": ["Sites are numbered by element in the order of the structure's list, and are given only where an element's atoms differ by 0.05 e or more.", "A Bader charge is not an oxidation state: in a salt it's usually smaller, and in an alloy it also counts how the atoms share the space.", "Our own script averages the atoms' charges, and gives any maximum of the density on a bond between two like atoms of a non-metal or metalloid to those atoms.", "Electrons between the atoms, as in an electride, count as an atom's unless the density has a maximum there.", "The values leave out spin–orbit coupling.", "The remaining notes are on the crystal's structure and ground state.", "r²SCAN can give a metal moments that are too large, or that the real one lacks, and can choose the wrong order."], "caution": "The crystal's structure or ground state is in some doubt; see the notes after the results.", "structure": {"cell": {"a": 2.812, "c": 10.373}, "sites": [["V", "2g", 0, 0, 0.1723], ["Ir", "1c", 0.5, 0.5, 0], ["Ir", "2h", 0.5, 0.5, 0.3395], ["Al", "1b", 0, 0, 0.5]], "relaxed_in": "r²SCAN", "starting_structure": "a calculated one from the Alexandria database"}, "values": {"mean_charges_e": {"V": 1.26, "Ir": -1.58, "Al": 2.24}, "charges_of_unlike_sites_e": {"Ir1": -1.21, "Ir2": -1.77}, "mean_basin_volumes_Å3": {"V": 9.1, "Ir": 19.9, "Al": 4.2}}, "ground_state": {"method": "r²SCAN", "program": "our DFT code", "energy_above_hull_meV_per_atom": 27, "magnetic_order": "antiferromagnetic"}, "notes_on_the_results": {"notes": ["The remaining notes are on the crystal's structure and ground state.", "In its magnetic order, a distortion shifts atoms by up to 0.02 Å, which is averaged out in the structure that is given."]}, "run_times": {"this_property": ["Our DFT code, r²SCAN single point with Bader charges (24 atoms, 512 k-points, spin-polarised): 2.5 min on 16 vCPUs (AMD EPYC)."]}}